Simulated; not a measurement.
{"material": "amorphous SiO₂/largely crystalline HfO₂ with an oxide layer of 50% Ag and 50% Y, at 10.9×10¹⁴ cations/cm²", "family": "thinner and thicker dipole layers between amorphous silica and largely crystalline hafnia", "design": {"dopant": "Ag", "codopant": "Y", "share": 50, "cations": 12}, "added_cations_1e14_per_cm2": {"Ag": 5.44, "Y": 5.44}, "method": "Learned potentials made this structure. NEP89 quenched the two films, and PET-MAD relaxed them, and then, with every mass set to 25 u, melted the middle of the stack at 5000 K, held it at 3200 K for 4.5 ps, cooled it to 1400 K in 9 ps and then to 100 K, and relaxed it. r²SCAN at 500 eV (PAW, Γ point, dipole correction) then relaxed it for up to 12 steps, towards 0.12 eV/Å. Atoms tagged 0 stayed where the potentials put them, and those tagged 2 moved as one body. The undoped stacks' and crystalline oxides' values were calculated beforehand in the DFT code, with the same PAW files. A threshold shift is the vacuum step of a blank, which is the same stack with a layer of HfO₂, less this stack's. The blank's layer has as many cations as this one. What HSE06 adds to the blank is taken from a blank with eight. No cell was tested for whether bonds still join the silica to the hafnia.", "check_against_measurements": "At this dose the method failed its check. With La, Al and Y, mean shifts from the blank were 0.37 V off, where predicting no shift gives 0.29, though the three came out in the measured order. From the stack with no layer, which wasn't the check's zero, they were 0.20 V off. The measured values were interpolated or scaled from other doses, and the other elements and quantities are unchecked at this one. No measured shift was compared for Ag. Measured with Y alone, in other stacks: −0.14 V for 0.1 nm of its oxide, and −0.22 V for 0.7 nm (Zheng et al., IEEE Transactions on Electron Devices, 2022).", "limits": "There is no silicon channel, gate metal or fixed charge, and the layer was put at the interface by hand. The potentials have no explicit long-range electrostatics. PET-MAD's energies favour large dipoles more than r²SCAN's do, so it probably exaggerates differences between layers. The slab's free faces can set its gap. The melt's height is fixed by an assumed volume for each oxide, which the added thickness mostly repeats.", "note": "This is one small glass. Its step scatters from glass to glass by 0.6 to 1.2 V, depending on the layer, so only the mean of many is a prediction. A state's shares are as the DFT code divides it among the atoms, and another division would give other shares.", "zero_of_the_shifts": "The blank only adds HfO₂ to HfO₂, which should shift nothing, yet its vacuum step lies 0.41 ± 0.05 V from that of the stack with no layer, for an unknown cause. So the zero of these shifts is unsure by about that much, and those from the blank were mostly more negative than the measured ones.", "threshold_shift_of_all_cells_V": {"mean": -1.019, "standard_error": 0.088, "cells": 117, "mean_from_the_stack_with_no_layer": -0.579}, "r2SCAN": {"vacuum_step_hafnia_less_silica_eV": 0.167, "slab_gap_eV": 1.774, "highest_filled_state_shares": {"O": 0.46, "Si": 0.0, "Hf": 0.03, "Y": 0.0, "Ag": 0.51}, "lowest_empty_state_shares": {"O": 0.38, "Si": 0.02, "Hf": 0.01, "Y": 0.02, "Ag": 0.57}, "threshold_shift_V": -1.575, "largest_force_left_eV_per_angstrom": 0.052, "dopants": {"Ag": {"effective_coordination_number": 2.87, "oxygen_bond_angstrom": 2.258, "share_of_its_oxygens_on_Si": 0.35, "share_of_its_oxygens_on_Hf": 0.47}, "Y": {"effective_coordination_number": 5.52, "oxygen_bond_angstrom": 2.269, "share_of_its_oxygens_on_Si": 0.5, "share_of_its_oxygens_on_Hf": 0.65}}, "Si_O_Si_bridges": 40, "oxygens_on_one_Si": 16, "O_O_bonds": 0}, "structure_from_the_learned_potentials": {"cell_angstrom": [10.5, 10.5, 30.0], "elements": "O O Si O O O O O O O Si O O O Si Si O O Si Si O O Si Si O O Si O Si Si O Si Si Si Si Si O Si Si O Si O Si O O O O O Si O O O O O O Si O O O O O O O Si O O Si O O O O O Hf O O Hf O O O O O Hf Hf Hf O Hf O O O O Hf O O O Hf O O Hf Hf O O O O O O O Hf O O O Hf Hf Hf O O O O O O O O Hf O O O Hf Hf Hf O Hf O Hf O O Hf O O O O Hf Hf Hf O O O Y O O O Ag O O Y O Y O Ag Y O Y O Ag Ag Y O Ag Ag O", "tags": "010111010010110100001001011111000111000000000101000011110111110111111000211212212211112222212211112211211212211121122121221121121222211211221221111111111111111111111111", "positions_angstrom": [[8.918, 8.432, 8.334], [3.266, 0.352, 12.215], [9.775, 1.052, 7.1], [7.903, 10.018, 10.11], [9.84, 6.158, 12.583], [5.598, 0.213, 11.008], [4.837, 8.443, 7.932], [1.128, 6.321, 10.666], [6.283, 1.078, 8.548], [0.777, 1.049, 6.513], [4.359, 6.956, 12.594], [5.702, 6.305, 5.504], [0.382, 0.549, 11.128], [5.303, 6.395, 9.903], [7.134, 6.383, 6.376], [3.653, 10.018, 16.301], [3.78, 4.45, 5.249], [2.109, 9.531, 5.388], [1.842, 8.138, 6.23], [5.511, 2.351, 7.902], [1.283, 8.069, 12.679], [2.535, 3.349, 7.202], [4.111, 5.93, 5.899], [8.29, 3.47, 10.409], [6.579, 3.515, 7.679], [4.232, 1.012, 16.011], [0.208, 1.651, 10.023], [3.472, 5.982, 11.656], [0.23, 7.203, 11.763], [8.591, 8.553, 9.933], [4.159, 5.885, 7.523], [8.142, 3.76, 7.402], [2.794, 3.078, 8.772], [9.406, 9.356, 15.85], [2.27, 5.134, 11.028], [10.174, 1.589, 15.303], [8.94, 2.442, 6.801], [2.239, 0.499, 6.086], [9.228, 8.556, 6.743], [8.087, 7.658, 5.974], [5.133, 6.892, 8.367], [8.111, 5.044, 6.376], [3.501, 2.99, 5.938], [4.367, 2.756, 8.971], [4.866, 2.257, 6.428], [9.807, 2.918, 10.713], [2.849, 6.98, 5.581], [7.434, 4.75, 10.985], [3.508, 9.333, 8.261], [3.264, 0.193, 7.367], [6.653, 6.576, 7.918], [2.259, 8.384, 7.798], [7.608, 7.379, 10.47], [9.821, 9.326, 17.424], [1.744, 4.041, 12.044], [4.198, 9.929, 11.295], [0.204, 7.961, 6.286], [2.567, 4.509, 9.55], [7.359, 2.158, 10.559], [5.928, 6.413, 12.396], [4.416, 8.479, 11.984], [9.93, 8.307, 10.822], [8.663, 4.085, 8.912], [6.8, 0.704, 10.06], [3.493, 9.683, 9.823], [0.196, 8.969, 14.919], [6.598, 6.195, 10.924], [1.658, 2.118, 9.4], [0.663, 1.674, 16.605], [9.102, 10.183, 6.491], [2.8, 1.732, 5.155], [9.939, 0.973, 8.72], [10.353, 8.138, 24.418], [1.568, 6.277, 21.233], [8.428, 8.626, 20.794], [6.853, 2.89, 24.42], [4.969, 3.131, 20.782], [1.606, 4.183, 24.792], [3.353, 1.415, 23.031], [2.414, 8.519, 19.723], [10.351, 9.389, 22.834], [3.353, 2.889, 24.418], [3.418, 7.269, 20.805], [10.23, 7.774, 20.955], [5.156, 0.598, 21.205], [8.622, 5.306, 19.368], [8.603, 1.744, 24.845], [3.353, 6.666, 23.033], [6.854, 6.665, 23.032], [8.601, 9.433, 24.792], [8.603, 5.552, 23.32], [7.328, 3.882, 19.908], [10.354, 6.667, 23.029], [1.602, 1.742, 24.843], [1.267, 8.801, 18.124], [0.027, 9.408, 19.791], [2.007, 7.465, 16.813], [8.752, 10.355, 19.329], [3.353, 8.139, 24.419], [5.102, 1.743, 24.844], [1.75, 0.706, 21.289], [10.157, 3.995, 19.541], [10.352, 1.416, 23.032], [8.089, 8.396, 15.67], [5.253, 6.193, 16.603], [5.104, 6.993, 24.844], [1.868, 7.702, 14.738], [6.852, 9.388, 22.836], [10.352, 4.14, 22.838], [0.534, 1.569, 13.948], [6.793, 7.511, 20.945], [5.266, 10.242, 19.251], [6.854, 8.138, 24.419], [8.623, 6.175, 21.247], [3.751, 6.877, 14.082], [5.099, 4.183, 24.793], [8.599, 4.185, 24.794], [3.313, 5.965, 19.249], [6.853, 1.416, 23.032], [6.926, 6.564, 19.113], [8.605, 6.992, 24.845], [5.103, 0.302, 23.319], [3.738, 1.056, 19.013], [8.39, 0.821, 21.133], [3.353, 4.139, 22.834], [3.301, 1.834, 20.813], [6.749, 2.208, 20.9], [1.602, 0.303, 23.317], [5.17, 6.082, 21.234], [5.103, 5.553, 23.32], [5.102, 9.433, 24.793], [8.601, 0.304, 23.319], [6.852, 4.138, 22.836], [5.114, 8.505, 20.38], [1.468, 5.026, 19.459], [1.601, 9.433, 24.79], [2.295, 3.353, 20.017], [9.257, 1.58, 18.445], [3.353, 9.387, 22.835], [10.353, 2.889, 24.42], [10.026, 3.182, 17.558], [1.602, 5.553, 23.32], [1.602, 6.992, 24.844], [6.613, 1.266, 19.135], [2.724, 3.443, 15.169], [0.913, 3.971, 13.983], [4.304, 3.757, 17.581], [2.321, 10.228, 17.264], [7.094, 9.354, 18.651], [3.537, 1.902, 13.814], [9.554, 3.099, 15.434], [8.672, 4.678, 17.434], [3.235, 5.326, 16.26], [10.379, 6.67, 19.244], [2.762, 2.208, 17.206], [1.372, 5.822, 14.889], [0.003, 2.048, 20.719], [5.206, 4.734, 19.323], [3.12, 9.354, 14.934], [6.489, 7.86, 17.14], [4.78, 9.294, 17.286], [8.656, 7.048, 14.073], [5.929, 2.19, 17.191], [1.256, 10.341, 12.85], [9.06, 0.408, 15.413], [6.862, 4.866, 16.389], [10.301, 5.58, 9.103], [1.383, 4.226, 17.559]]}, "structure_after_r2SCAN": {"cell_angstrom": [10.5, 10.5, 30.0], "elements": "O O Si O O O O O O O Si O O O Si Si O O Si Si O O Si Si O O Si O Si Si O Si Si Si Si Si O Si Si O Si O Si O O O O O Si O O O O O O Si O O O O O O O Si O O Si O O O O O Hf O O Hf O O O O O Hf Hf Hf O Hf O O O O Hf O O O Hf O O Hf Hf O O O O O O O Hf O O O Hf Hf Hf O O O O O O O O Hf O O O Hf Hf Hf O Hf O Hf O O Hf O O O O Hf Hf Hf O O O Y O O O Ag O O Y O Y O Ag Y O Y O Ag Ag Y O Ag Ag O", "tags": "010111010010110100001001011111000111000000000101000011110111110111111000211212212211112222212211112211211212211121122121221121121222211211221221111111111111111111111111", "positions_angstrom": [[8.918, 8.432, 8.334], [3.281, 0.511, 12.111], [9.775, 1.052, 7.1], [7.914, 10.045, 10.095], [10.029, 6.222, 12.551], [5.616, 0.24, 10.998], [4.837, 8.443, 7.932], [1.225, 6.456, 10.573], [6.283, 1.078, 8.548], [0.777, 1.049, 6.513], [4.372, 7.061, 12.582], [5.702, 6.305, 5.504], [0.384, 0.538, 11.106], [5.305, 6.384, 9.898], [7.134, 6.383, 6.376], [3.626, 10.377, 16.055], [3.78, 4.45, 5.249], [2.109, 9.531, 5.388], [1.842, 8.138, 6.23], [5.511, 2.351, 7.902], [1.342, 8.27, 12.565], [2.535, 3.349, 7.202], [4.111, 5.93, 5.899], [8.288, 3.486, 10.417], [6.579, 3.515, 7.679], [4.211, 1.356, 15.735], [0.202, 1.653, 10.025], [3.485, 6.051, 11.679], [0.335, 7.33, 11.701], [8.587, 8.577, 9.922], [4.159, 5.885, 7.523], [8.142, 3.76, 7.402], [2.794, 3.078, 8.772], [9.384, 9.707, 15.615], [2.319, 5.227, 10.948], [10.057, 1.977, 15.076], [8.94, 2.442, 6.801], [2.239, 0.499, 6.086], [9.228, 8.556, 6.743], [8.087, 7.658, 5.974], [5.133, 6.892, 8.367], [8.111, 5.044, 6.376], [3.501, 2.99, 5.938], [4.367, 2.756, 8.971], [4.866, 2.257, 6.428], [9.796, 2.917, 10.706], [2.849, 6.98, 5.581], [7.453, 4.784, 10.998], [3.508, 9.333, 8.261], [3.264, 0.193, 7.367], [6.653, 6.576, 7.918], [2.259, 8.384, 7.798], [7.593, 7.412, 10.462], [9.792, 9.735, 17.18], [1.722, 4.125, 11.901], [4.19, 10.01, 11.27], [0.204, 7.961, 6.286], [2.632, 4.554, 9.498], [7.344, 2.188, 10.55], [5.928, 6.477, 12.392], [4.423, 8.568, 11.963], [9.926, 8.337, 10.783], [8.663, 4.085, 8.912], [6.81, 0.724, 10.057], [3.498, 9.708, 9.807], [0.189, 9.298, 14.709], [6.599, 6.226, 10.927], [1.64, 2.156, 9.398], [0.619, 2.146, 16.306], [9.102, 10.183, 6.491], [2.8, 1.732, 5.155], [9.939, 0.973, 8.72], [10.444, 8.693, 24.099], [1.659, 6.714, 20.928], [8.502, 9.16, 20.486], [6.943, 3.445, 24.101], [5.066, 3.661, 20.401], [1.696, 4.739, 24.473], [3.443, 1.97, 22.711], [2.33, 8.952, 19.551], [10.442, 9.945, 22.515], [3.444, 3.444, 24.099], [3.495, 7.723, 20.505], [10.321, 8.354, 20.672], [5.238, 1.125, 20.888], [8.716, 5.872, 19.053], [8.694, 2.3, 24.525], [3.443, 7.221, 22.713], [6.945, 7.22, 22.713], [8.692, 9.988, 24.473], [8.694, 6.108, 23.0], [7.435, 4.412, 19.543], [10.444, 7.223, 22.709], [1.692, 2.298, 24.523], [1.22, 9.203, 17.93], [0.054, 10.013, 19.514], [2.013, 7.832, 16.662], [8.746, 10.87, 19.019], [3.444, 8.694, 24.1], [5.193, 2.298, 24.525], [1.85, 1.226, 20.977], [10.223, 4.545, 19.239], [10.443, 1.971, 22.712], [8.122, 8.69, 15.414], [5.412, 6.432, 16.573], [5.194, 7.548, 24.525], [1.857, 7.975, 14.659], [6.943, 9.944, 22.516], [10.443, 4.695, 22.519], [0.426, 1.92, 13.724], [6.859, 8.052, 20.64], [5.298, 10.743, 18.965], [6.945, 8.693, 24.1], [8.716, 6.73, 20.931], [3.796, 7.053, 14.084], [5.189, 4.739, 24.474], [8.69, 4.74, 24.475], [3.407, 6.461, 18.92], [6.944, 1.971, 22.713], [7.011, 7.093, 18.82], [8.696, 7.548, 24.525], [5.193, 0.858, 23.0], [3.757, 1.518, 18.724], [8.46, 1.359, 20.81], [3.443, 4.694, 22.515], [3.392, 2.373, 20.514], [6.831, 2.753, 20.549], [1.692, 0.858, 22.998], [5.274, 6.586, 20.908], [5.193, 6.108, 23.001], [5.193, 9.988, 24.473], [8.692, 0.859, 23.0], [6.943, 4.693, 22.517], [5.137, 9.008, 20.085], [1.558, 5.53, 19.15], [1.692, 9.989, 24.471], [2.354, 3.902, 19.804], [9.257, 2.111, 18.15], [3.444, 9.943, 22.516], [10.444, 3.444, 24.101], [10.055, 3.706, 17.288], [1.693, 6.109, 23.001], [1.692, 7.548, 24.525], [6.663, 1.747, 18.81], [2.771, 3.792, 14.895], [0.864, 4.297, 13.822], [4.319, 4.084, 17.323], [2.282, 10.615, 16.99], [7.094, 9.815, 18.365], [3.549, 2.258, 13.525], [9.39, 3.475, 15.186], [8.828, 5.316, 17.108], [3.35, 5.622, 16.022], [10.498, 7.276, 18.928], [2.753, 2.567, 16.933], [1.349, 6.12, 14.765], [0.117, 2.505, 20.326], [5.328, 5.27, 18.902], [3.09, 9.666, 14.698], [6.492, 8.26, 16.898], [4.748, 9.659, 17.036], [8.828, 7.11, 14.084], [5.993, 2.662, 16.807], [1.305, 10.592, 12.908], [8.998, 0.744, 15.174], [7.058, 5.205, 15.828], [10.304, 5.508, 9.256], [1.466, 4.613, 17.282]]}, "run_times": ["melt and quench of 2 cells with the learned potential PET-MAD, 64 runs (168 atoms): 2,908 to 5,626 s each on 4 vCPUs (AMD EPYC, Intel Xeon).", "r²SCAN relaxation, 120 runs (168 atoms): 112 to 866 s each on 16 vCPUs (AMD EPYC, Intel Xeon).", "HSE06 single point, 4 runs (168 atoms): 666 to 1,757 s each on 16 vCPUs (AMD EPYC, Intel Xeon)."]}